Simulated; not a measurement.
{"material": "amorphous Sb₁₅Te₈₅", "nominal_atomic_percent": {"Sb": 15.0, "Te": 85.0}, "how_its_cells_were_made": "A learned potential (a NEP) cooled 6 melts of about 100 atoms (starting temperature 1200 K) at 0.7 to 6.3 K/ps, under 0.3 GPa, and another, PET-MAD, annealed them. VASP, in r²SCAN+rVV10 without spin, then relaxed each glass's atoms and volume at 0 K. The melts were cooled under a load, which was chosen to bring six trial glasses near their measured densities. So fast a quench leaves more disorder than a real glass has, and the composition may really crystallise or unmix.", "cell": "Number 5 of 6. One cell's values scatter about the glass's.", "atoms_in_the_cell": {"Sb": 16, "Te": 87}, "structure": {"method": "A learned potential's quench, last relaxed in r²SCAN+rVV10 by our DFT code.", "cubic_cell_side_angstrom": 15.525, "positions_angstrom": {"Sb": [[4.39, 14.45, 8.39], [1.07, 8.0, 11.49], [7.97, 14.19, 1.05], [14.36, 1.11, 10.36], [9.52, 13.44, 4.51], [12.7, 8.73, 10.54], [3.17, 10.41, 6.39], [8.26, 8.97, 10.07], [5.71, 12.97, 11.88], [5.18, 8.6, 13.54], [10.96, 11.13, 7.52], [15.45, 10.46, 8.16], [1.19, 7.11, 1.52], [13.51, 3.88, 15.51], [14.61, 10.17, 0.11], [13.75, 7.48, 3.96]], "Te": [[10.23, 2.58, 8.78], [0.5, 1.26, 3.91], [14.09, 6.52, 11.61], [14.54, 4.74, 3.66], [13.21, 8.85, 7.62], [9.13, 13.72, 10.5], [7.09, 6.13, 10.23], [1.84, 14.26, 14.07], [8.56, 12.71, 7.07], [11.69, 11.92, 1.51], [0.99, 10.73, 4.63], [10.78, 14.53, 1.51], [13.02, 8.06, 1.28], [4.86, 8.84, 4.8], [7.62, 6.03, 4.09], [12.31, 4.21, 9.77], [0.38, 0.07, 8.03], [10.96, 7.22, 4.19], [6.3, 3.08, 7.47], [14.46, 13.7, 14.14], [2.18, 14.0, 1.35], [13.76, 0.55, 2.37], [11.43, 12.02, 14.06], [1.15, 1.94, 14.49], [3.95, 6.04, 13.62], [7.63, 0.54, 7.53], [2.33, 14.17, 4.66], [3.11, 11.78, 11.85], [3.96, 5.36, 7.16], [1.43, 6.42, 4.36], [10.33, 6.98, 10.23], [5.85, 12.2, 9.1], [11.48, 5.53, 14.44], [4.59, 12.84, 5.74], [0.38, 4.7, 14.25], [13.57, 13.0, 8.16], [8.77, 9.02, 15.36], [10.55, 15.01, 12.54], [1.26, 8.87, 14.41], [6.64, 3.5, 4.76], [0.36, 5.56, 7.65], [12.14, 0.46, 5.58], [8.94, 9.08, 6.95], [7.05, 5.27, 0.01], [7.44, 2.52, 14.65], [12.42, 9.46, 13.68], [2.24, 2.28, 8.02], [10.83, 3.46, 12.64], [15.28, 10.49, 11.04], [9.1, 5.33, 1.86], [7.48, 1.12, 10.32], [1.71, 9.93, 1.99], [13.63, 14.07, 11.39], [3.7, 4.65, 4.53], [6.28, 8.2, 0.85], [5.38, 11.5, 15.48], [7.97, 14.9, 13.81], [12.27, 11.01, 4.51], [10.56, 6.8, 6.98], [4.36, 6.05, 10.53], [1.8, 2.82, 1.96], [3.78, 6.2, 1.02], [12.04, 3.29, 2.94], [8.43, 11.76, 14.45], [13.24, 4.61, 7.01], [5.85, 7.5, 6.97], [4.95, 14.25, 14.8], [7.85, 7.71, 12.79], [10.44, 11.2, 10.47], [5.55, 11.98, 2.78], [13.73, 13.22, 5.4], [7.34, 15.25, 4.41], [7.81, 1.36, 2.0], [11.67, 0.2, 8.41], [4.42, 1.73, 2.07], [4.97, 0.12, 11.14], [8.11, 11.17, 3.29], [10.91, 3.07, 5.51], [3.51, 1.12, 5.14], [1.58, 7.97, 8.54], [15.01, 13.47, 1.69], [4.04, 9.24, 10.79], [1.43, 1.33, 11.69], [1.01, 3.79, 10.09], [4.73, 2.0, 14.7], [1.95, 13.49, 9.62], [12.84, 1.8, 13.62]]}}, "density": {"method": "The volume that VASP's r²SCAN+rVV10 gave after the learned potential's quench.", "known_error": "It was about 4% under the measured density in 32 chalcogenide glasses and films.", "g_per_cm3": 5.79}, "thermal_conductivity": {"method": "Calculated by the harmonic theory of Allen and Feldman, in r²SCAN+rVV10 without spin, by our plane-wave PAW DFT code. That relaxed the cell's atoms again at its volume, to 0.003 eV/Å, and found its force constants by perturbation theory, at 300 eV and Γ. They were interpolated to 4×4×4 wavevectors. The long-ranged forces of the Born charges are left out in this cell, and the levels there are smeared by 0.05 eV. A mode's diffusivity sums its couplings to the others by the heat flux, and we gave that sum's delta function a Gaussian's standard deviation of 0.25 meV, which is four spacings of the lower half of the modes. The modes have Bose–Einstein statistics, and the structure is frozen at every temperature. Anharmonicity, the long free paths of sound waves, any electrons' heat and a film's interfaces are left out.", "known_error": "It usually reads low, and it failed its check on changes. For about 35 chalcogenide glasses and films at room temperature, it gave a median of about 0.75 of the measured value, and 0.6 to 1.15 for eight in ten. Most bulk selenides read about 0.7, as did Ge₂Sb₂Te₅, the best-measured film, while one laboratory's films and two Te-rich glasses mostly read high. It followed the changes among bulk Ge–Ga–Se glasses, but among like tellurides it did worse than assuming none. Other temperatures are unchecked, and many such glasses soften or crystallise below 600 K.", "cautions": ["Some of these results are doubtful; see the notes after them."], "at_300_k_w_per_m_k": 0.16, "along_x_y_and_z_at_300_k_w_per_m_k": [0.132, 0.138, 0.21], "by_temperature_w_per_m_k": {"100 K": 0.151, "150 K": 0.156, "200 K": 0.158, "250 K": 0.159, "300 K": 0.16, "400 K": 0.16, "500 K": 0.161, "600 K": 0.161}, "notes_on_the_results": {"cautions": ["In this cell, some interpolated modes away from Γ are imaginary, and are left out.", "Its response to a field was very uneven, or off by over 10% by the program's estimate, so it was run again without the field."]}}, "notes_on_the_results": {"remarks": ["3 of the 6 melts showed Bragg peaks at first, and ended amorphous only when cooled again, faster."]}, "run_times": ["r²SCAN+rVV10 relaxation, perturbation theory with a field and Allen–Feldman sums in our DFT code (103 atoms): 4,867 s on 16 vCPUs (AMD EPYC).", "r²SCAN+rVV10 relaxation, perturbation theory and Allen–Feldman sums in our DFT code (103 atoms): 3,639 s on 16 vCPUs (AMD EPYC)."]}